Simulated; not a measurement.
{"formula": "Y2Be2GeO7", "space_group": "P-42_1m", "property": "relaxed structure and formation energy", "method": {"name": "r²SCAN", "program": "dft", "known_error": "On oxides and halides in our tests, it missed measured formation enthalpies by 0.07 eV per atom and volumes by 1% on average. Its competing phases and elements may have used any of our builds. Put on one zero, their energies agreed within 0.13 meV per atom in nine of ten, but about one magnetic run in fifty ended in another state."}, "notes": ["A learned potential took the relaxation's first steps, and DFT finished it. No distortion of lower symmetry was looked for, except any that an order of spins or orbitals brings, so the crystal may be unstable against one.", "The hull is built from a list of measured and predicted phases of these elements, in the same method. Most of those were relaxed by a learned potential and then loosely by DFT, which in a few left the potential's cell as it was.", "In our tests the cohesive energies of 22 transition metals missed by 0.4 eV per atom on average, and a compound carries its elements' errors in proportion.", "A label such as O1 counts that element's sites, in the structure's order.", "Our list of phases has no other structure of this formula, so none was compared.", "The gap in r²SCAN is typically 20 to 30% too narrow, by our tests."], "values": {"formation_energy_eV_per_atom": -3.13, "energy_above_hull_meV_per_atom": 0, "cohesive_energy_eV_per_atom": 6.43, "band_gap_eV": 5.39, "gap_is_direct": true, "least_direct_gap_eV": 5.39, "density_g_per_cm3": 4.83, "volume_Å3_per_atom": 10.9, "magnetic_order": "none", "dimensions_of_bonding": 3, "is_polar": false, "nearest_neighbours_Å": {"Be–O": 1.56, "Ge–O": 1.74, "Y–O": 2.25}, "neighbours": {"Y": "8 O at 2.25 to 2.58 Å", "Be": "4 O (1 at 1.56, 1 at 1.58 and 2 at 1.69 Å) [BeO₄ tetrahedron, angles 100 to 118°]", "Ge": "4 O at 1.74 Å [GeO₄ tetrahedron]", "O1": "2 Be at 1.56 Å (130° apart) and 2 Y at 2.25 Å", "O2": "1 Be at 1.58 Å and 3 Y (1 at 2.34 and 2 at 2.45 Å)", "O3": "1 Be at 1.69 Å, 1 Ge at 1.74 Å and 2 Y at 2.34 and 2.58 Å"}, "shortest_distances_of_other_pairs_Å": {"Be–Be": 2.83, "Be–Ge": 2.89, "Y–Be": 3.04, "Y–Y": 3.31, "Y–Ge": 3.65}, "lowest_mixture_of_other_formulas": [{"formula": "Y2GeO5", "space_group": "C2/c", "share_of_atoms": 0.667, "formation_energy_eV_per_atom": -3.176, "structure_is_from": "the Materials Project"}, {"formula": "BeO", "space_group": "P6_3mc", "share_of_atoms": 0.333, "formation_energy_eV_per_atom": -2.978, "structure_is_from": "the Materials Project"}], "energy_above_that_mixture_meV_per_atom": -20}, "measured": ["Measured at an unlisted temperature: a = 7.399 Å and c = 4.797 Å (Ochi et al., Journal of the Ceramic Association Japan, 1983; COD 1536225). The relaxed volume is 0.4% smaller. In the measured cell, the relaxed fractional coordinates put every atom within 0.04 Å of its measured place.", "Measured: volume 10.94 Å³/atom (diffraction)."], "structure": {"cell": {"a": 7.393, "c": 4.785}, "sites": [["Y", "4e", 0.1585, 0.6585, 0.4949], ["Be", "4e", 0.3648, 0.8648, 0.0479], ["Ge", "2a", 0, 0, 0], ["O", "2c", 0, 0.5, 0.8138], ["O", "4e", 0.3577, 0.8577, 0.7182], ["O", "8f", 0.0814, 0.1711, 0.7842]], "relaxed_in": "r²SCAN", "before_relaxation": {"source": "a measured one from the Crystallography Open Database", "space_group": "P-42_1m", "cell": {"a": 7.399, "c": 4.797}, "sites": [["Y", "4e", 0.1593, 0.6593, 0.4949], ["Be", "4e", 0.366, 0.866, 0.053], ["Ge", "2a", 0, 0, 0], ["O", "2c", 0, 0.5, 0.812], ["O", "4e", 0.357, 0.857, 0.725], ["O", "8f", 0.084, 0.172, 0.791]]}}, "notes_on_the_results": {"notes": ["Through its 8 O, Y shares a face with 1 Y, edges with 4 Y and 3 Be, and corners with 3 Be and 4 Ge. Through its 4 O, Be shares edges with 3 Y, and corners with 3 Y, 1 Be (Be–O–Be 130°) and 2 Ge. Through its 4 O, Ge shares corners with 8 Y and 4 Be.", "The formation energy is relative to hcp Y (ferromagnetic in r²SCAN, unlike the real metal; the moments lower that metal by about 40 meV per Y atom), hcp Be, diamond Ge and O₂ molecules.", "The relaxed crystal is itself among the listed phases, one from the Materials Project, and the Materials Project or the COD lists a sample in its space group.", "No moments survive from a start with parallel spins.", "The band gap is direct, at Γ."]}, "run_times": {"relaxation_and_ground_state": ["r²SCAN single point, 2 runs (24 atoms): 18 s (45 k-points, spin-polarised) and 23 s (144 k-points) on 4 vCPUs (AMD EPYC).", "r²SCAN relaxation (24 atoms, 45 k-points, 4 steps): 17 s on 4 vCPUs (AMD EPYC).", "r²SCAN single point with band energies (24 atoms, 45 k-points, bands at 33 k-points): 12 s on 16 vCPUs (AMD EPYC).", "r²SCAN single point with band energies (24 atoms, 45 k-points, bands at 6 k-points): 13 s on 4 vCPUs (AMD EPYC).", "Together these used 7.9 vCPU-minutes."]}}